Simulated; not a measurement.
{"formula": "Na3B6O10Cl", "space_group": "P2_12_12_1", "property": "band gap", "method": {"name": "HSE06, without phonons or spin–orbit coupling, but for the values that name the coupling", "program": "dft"}, "structure": {"cell": {"a": 7.454, "b": 9.893, "c": 12.788}, "sites": [["Na", "4a", 0.028, 0.2388, 0.2535], ["Na", "4a", 0.0556, 0.2081, 0.7577], ["Na", "4a", 0.0907, 0.9919, 0.0638], ["B", "4a", 0.0137, 0.7281, 0.9744], ["B", "4a", 0.0271, 0.265, 0.9794], ["B", "4a", 0.1203, 0.4973, 0.9325], ["B", "4a", 0.2407, 0.6306, 0.5893], ["B", "4a", 0.2538, 0.3684, 0.5907], ["B", "4a", 0.2555, 0.5, 0.7568], ["O", "4a", -0.0032, 0.1138, 0.5845], ["O", "4a", 0.0201, 0.3735, 0.9145], ["O", "4a", 0.0648, 0.6497, 0.5435], ["O", "4a", 0.0749, 0.3432, 0.5522], ["O", "4a", 0.1205, 0.7374, 0.0617], ["O", "4a", 0.1356, 0.2598, 0.066], ["O", "4a", 0.1843, 0.4991, 0.0449], ["O", "4a", 0.23, 0.6186, 0.7033], ["O", "4a", 0.2242, 0.4961, 0.363], ["O", "4a", 0.2425, 0.6213, 0.2052], ["Cl", "4a", 0.1745, 0.9793, 0.2766]], "relaxed_in": "r²SCAN", "starting_structure": "a measured one from the Crystallography Open Database"}, "values": {"band_gap_eV": 6.77, "gap_type": "direct", "valence_top_at": "Γ", "conduction_bottom_at": "Γ", "least_direct_gap_eV": 6.77, "band_gap_with_spin_orbit_eV": 6.77}, "ground_state": {"method": "r²SCAN", "program": "dft", "energy_above_hull_meV_per_atom": 0, "band_gap_eV": 5.9, "magnetic_order": "none"}, "notes_on_the_results": {"notes": ["Spin–orbit coupling doesn't change the gap in r²SCAN on this structure, and so is taken not to change HSE06's."], "on_the_method": {"known_error": "In our tests on 19 crystals other than halides to which it gave over 6 eV, HSE06 missed the measured gap, mostly an edge of absorption, by 0.65 eV on average, and was usually too narrow."}}, "run_times": {"this_property": ["HSE06 single point with band energies (80 atoms, 8 k-points, bands at 4 k-points): 49 s on 32 vCPUs (Intel Xeon).", "r²SCAN+SOC single point with band energies (80 atoms, 12 k-points, with a search for the band edges over many further k-points): 11 min on 16 vCPUs (Intel Xeon).", "Together these used 3.5 vCPU-hours.", "Of these, the runs added for a study of the band edges with spin–orbit coupling (methods run: r²SCAN+SOC) used 3.1 vCPU-hours.", "A calculation may also rest on runs that weren't added for it."]}}